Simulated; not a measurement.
{"formula": "CuFeS2", "space_group": "I-42d", "property": "a calculation that gave no result", "of": "relaxed structure and ground state", "method": {"name": "r²SCAN-L", "program": "VASP 6.6.1", "in_general": "The crystal is relaxed with density functional theory in VASP, a plane-wave PAW code, using r²SCAN-L, a meta-GGA functional that takes the density's Laplacian in place of the orbitals' kinetic energy, with spin. DFT starts from a learned potential's guess (PET-MAD or PET-OMat) where that lies near the starting structure, and from the starting structure too where the guess goes far. A few collinear magnetic orders are tried wherever a moment survives, and the relaxation keeps the starting symmetry unless such an order lowers it. All this is at 0 K, for perfectly ordered crystals, without zero-point energy, spin–orbit coupling, a Hubbard U or long-range dispersion forces. VASP gives the energies, forces and stresses, and our own optimiser moves the atoms and the cell, with the stress corrected for the finite cutoff. With moments it converges badly in VASP at these settings. In our tests on 16 small magnets a tenth of its runs failed, and only four crystals had a result after four or more hours on 16 CPUs. Four elements that it doesn't take here converged in it to energies that seem too low by over 0.1 eV per atom, and a compound could do the same."}, "notes": ["Its times may leave out other runs that it had begun."], "structure": {"relaxed_in": null, "starting_structure": "a measured one from the Crystallography Open Database", "before_relaxation": {"space_group": "I-42d", "cell": {"a": 5.289, "c": 10.422}, "sites": [["Cu", "4a", 0, 0, 0], ["Fe", "4b", 0, 0, 0.5], ["S", "8d", 0.2574, 0.25, 0.125]]}}, "notes_on_the_results": {"notes": ["The electrons settled in another state when the bands were calculated."]}, "run_times": {"this_calculation": ["VASP, r²SCAN-L single point, 11 runs (8 atoms, light settings): from 2.0 min (144 k-points) to 10 min (180 k-points, spin-polarised) on 4 vCPUs, summing to 62 min.", "VASP, r²SCAN-L single point, 13 runs (spin-polarised): from 3.9 min (8 atoms, 180 k-points, light settings) to 29 min (8 atoms, 392 k-points) on 16 vCPUs, summing to 3.2 h.", "The learned potential PET-OMat, finite-difference Hessian to precondition DFT's relaxation, 6 runs: from 8 s to 11 s (both of those: 8 atoms) on 4 vCPUs, summing to 60 s.", "VASP, r²SCAN-L relaxation, 6 runs (spin-polarised): from 21 min (8 atoms, 128 k-points, 6 steps) to 1.7 h (8 atoms, 392 k-points, 8 steps) on 16 vCPUs, summing to 5.3 h.", "VASP, r²SCAN-L single point, with its SCF unconverged (8 atoms, 128 k-points, spin-polarised): 29 min on 16 vCPUs (Intel Xeon).", "VASP, check of an input that wasn't run, unfinished: 2 s on 16 vCPUs (AMD EPYC).", "VASP, r²SCAN-L single point with band energies, 3 runs (8 atoms, 128 k-points, bands at 276 k-points, spin-polarised): 15 to 29 min each on 16 vCPUs (AMD EPYC), summing to 69 min.", "Together these used 166 vCPU-hours."]}}